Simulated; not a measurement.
{"formula": "Na4ZrMo4O16", "space_group": "I4_1/a", "property": "Bader charges", "method": {"name": "r²SCAN, with Bader's analysis of the density", "program": "our DFT code", "known_error": "In our tests on over 100 crystals, our DFT code's and VASP's mean charges of an element differed by 0.01 e in the median, and by about 0.3 e at most, in perchlorates, where our DFT code's match a calculation with all the electrons."}, "notes": ["Sites are numbered by element in the order of the structure's list, and are given only where an element's atoms differ by 0.05 e or more.", "A Bader charge is not an oxidation state: in a salt it's usually smaller, and in an alloy it also counts how the atoms share the space.", "Our own script averages the atoms' charges, and gives any maximum of the density on a bond between two like atoms of a non-metal or metalloid to those atoms.", "The remaining notes are on the crystal's structure and ground state.", "In a wide-gap oxide of Ti, V, Nb, Ta, Mo or W, the gap in r²SCAN is typically 0 to 15% below the measured edge of absorption, by our tests."], "values": {"mean_charges_e": {"Na": 0.9, "Zr": 2.76, "Mo": 2.74, "O": -1.08}, "charges_of_unlike_sites_e": {"O1": -1.0, "O2": -1.13, "O3": -1.17, "O4": -1.03}, "mean_basin_volumes_Å3": {"Na": 8.6, "Zr": 9.9, "Mo": 10.2, "O": 15.8}}, "structure": {"origin_choice": 2, "cell": {"a": 11.076, "c": 11.565}, "sites": [["Na", "16f", 0.1132, 0.0256, 0.347], ["Zr", "4a", 0, 0.25, 0.125], ["Mo", "16f", 0.0861, 0.0698, 0.876], ["O", "16f", 0.0442, 0.3997, 0.799], ["O", "16f", 0.0575, 0.3617, 0.2743], ["O", "16f", 0.0793, 0.4198, 0.0576], ["O", "16f", 0.1751, 0.4569, 0.4699]], "relaxed_in": "r²SCAN", "starting_structure": "a measured one from the Crystallography Open Database"}, "ground_state": {"method": "r²SCAN", "program": "our DFT code", "energy_above_hull_meV_per_atom": 0, "magnetic_order": "none"}, "notes_on_the_results": {"notes": ["The basins leave out 5% of the cell, where the density is under 0.001 electrons per bohr³."]}, "run_times": {"this_property": ["Our DFT code, r²SCAN single point with Bader charges (50 atoms, 4×4×4 k-mesh): 29 s on 16 vCPUs (AMD EPYC)."]}}